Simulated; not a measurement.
{"formula": "Ag2Hf(BO3)2", "space_group": "C2/m", "property": "Bader charges", "method": {"name": "r²SCAN, with Bader's analysis of the density", "program": "our DFT code", "known_error": "In our tests on over 100 crystals, our DFT code's and VASP's mean charges of an element differed by 0.01 e in the median, and by about 0.3 e at most, in perchlorates, where our DFT code's match a calculation with all the electrons."}, "notes": ["A Bader charge is not an oxidation state: in a salt it's usually smaller, and in an alloy it also counts how the atoms share the space.", "Our own script averages the atoms' charges, and gives any maximum of the density on a bond between two like atoms of a non-metal or metalloid to those atoms.", "The values leave out spin–orbit coupling.", "The remaining notes are on the crystal's structure and ground state.", "r²SCAN puts Cu's and Ag's filled d levels too high, so such a compound's gap is typically 0.8 to 1.5 eV too narrow, and can close."], "structure": {"cell": {"a": 9.038, "b": 5.243, "c": 6.574, "beta": 123.99}, "sites": [["Ag", "4i", 0.1891, 0, 0.6345], ["Hf", "2a", 0, 0, 0], ["B", "4i", 0.4357, 0, 0.2233], ["O", "4i", 0.2727, 0, 0.1878], ["O", "8j", 0.0218, 0.2746, 0.2434]], "relaxed_in": "r²SCAN", "starting_structure": "a calculated one from the Alexandria database"}, "values": {"mean_charges_e": {"Ag": 0.71, "Hf": 2.8, "B": 2.42, "O": -1.51}, "mean_basin_volumes_Å3": {"Ag": 17.8, "Hf": 9.7, "B": 1.5, "O": 13.5}}, "ground_state": {"method": "r²SCAN", "program": "our DFT code", "energy_above_hull_meV_per_atom": 41, "magnetic_order": "none"}, "repeats": [{"of": "Bader's analysis", "report": ["The program critic2 divided VASP's r²SCAN density of our DFT code's structure among the atoms by Bader's method.", "Bader charges, in e, as each element's mean: Ag +0.71, Hf +2.72, B +2.38 and O −1.48."]}], "run_times": {"this_property": ["Our DFT code, r²SCAN single point with Bader charges (11 atoms, 294 k-points): 19 s on 4 vCPUs (AMD EPYC)."]}}